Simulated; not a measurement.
{"formula": "Ca3AcTi4O12", "space_group": "Pm", "property": "relaxed structure and formation energy", "method": {"name": "r²SCAN+U (U = 1.4 eV on Ti)", "program": "dft", "known_error": "On oxides and halides with a U in our tests, it missed measured formation enthalpies by 0.03 eV per atom and volumes by 1% on average."}, "notes": ["A learned potential took the relaxation's first steps, and DFT finished it. No distortion of lower symmetry was looked for, except any that an order of spins or orbitals brings, so the crystal may be unstable against one.", "The values with spin–orbit coupling rest on a further run, with no atom moved and the spins started along c. All the others leave it out.", "The hull is built from a list of measured and predicted phases of these elements, in the same method. Most of those were relaxed by a learned potential and then loosely by DFT, which in a few left the potential's cell as it was.", "The energies of the metals with a U, and of O₂, F₂ and Cl₂, each have a shift that is fitted to measured formation enthalpies.", "The states at the Fermi level are averaged over about 0.1 eV.", "A label such as Ca1 counts that element's sites, in the structure's order.", "The formation energy is relative to fcc Ca, fcc Ac, Ti's fitted energy and O₂'s fitted energy.", "Our list of phases has no other structure of this formula, so none was compared.", "Actinium has no stable isotope, so this crystal is radioactive.", "r²SCAN+U can choose the wrong magnetic order, or give one to a crystal that really has none."], "caution": "Some of these results are doubtful; see the notes after them.", "structure": {"cell": {"a": 5.464, "b": 7.781, "c": 5.497, "beta": 90.12}, "sites": [["Ca", "1a", 0, 0, 0], ["Ca", "1a", 0.4892, 0, 0.5081], ["Ca", "1b", 0.4984, 0.5, 0.5718], ["Ac", "1b", 0.9903, 0.5, 0.0591], ["Ti", "2c", 0.4951, 0.2422, 0.0397], ["Ti", "2c", 0.9931, 0.243, 0.538], ["O", "1a", 0.5662, 0, 0.0727], ["O", "1a", 0.9237, 0, 0.5413], ["O", "1b", 0.063, 0.5, 0.5456], ["O", "1b", 0.449, 0.5, 0.0117], ["O", "2c", 0.2049, 0.2165, 0.251], ["O", "2c", 0.2772, 0.2084, 0.7576], ["O", "2c", 0.7052, 0.2907, 0.3282], ["O", "2c", 0.7777, 0.2677, 0.8234]], "relaxed_in": "r²SCAN+U (U = 1.4 eV on Ti)", "before_relaxation": {"source": "a guess, made by putting other elements into another crystal's structure, and relaxing or resizing it with learned potentials", "space_group": "Pm", "cell": {"a": 5.44, "b": 7.752, "c": 5.512, "beta": 90.11}, "sites": [["Ca", "1a", 0, 0, 0], ["Ca", "1a", 0.4881, 0, 0.5064], ["Ca", "1b", 0.4983, 0.5, 0.5731], ["Ac", "1b", 0.9875, 0.5, 0.0626], ["Ti", "2c", 0.4936, 0.2427, 0.0387], ["Ti", "2c", 0.9918, 0.2435, 0.5384], ["O", "1a", 0.5653, 0, 0.0749], ["O", "1a", 0.923, 0, 0.543], ["O", "1b", 0.0621, 0.5, 0.5472], ["O", "1b", 0.4479, 0.5, 0.0095], ["O", "2c", 0.2049, 0.2175, 0.2527], ["O", "2c", 0.2762, 0.2071, 0.7583], ["O", "2c", 0.7052, 0.2913, 0.328], ["O", "2c", 0.777, 0.2684, 0.8232]]}}, "values": {"formation_energy_eV_per_atom": -3.477, "energy_above_hull_meV_per_atom": 5, "band_gap_eV": 0.0, "states_at_fermi_level_per_eV_per_atom": 0.15, "unenhanced_sommerfeld_coefficient_mJ_per_K2_per_mol_of_atoms": 0.36, "density_g_per_cm3": 5.19, "volume_Å3_per_atom": 11.69, "magnetic_order": "ferromagnetic", "kind_of_order_is_decided_in_this_method": false, "net_moment_μB_per_formula_unit": 1.0, "formation_energy_with_spin_orbit_eV_per_atom": -3.476, "band_gap_with_spin_orbit_eV": 0.0, "states_at_fermi_level_with_spin_orbit_per_eV_per_atom": 0.15, "dimensions_of_bonding": 3, "is_polar": true, "nearest_neighbours_Å": {"Ti–O": 1.93, "Ca–O": 2.38, "Ac–O": 2.51}, "neighbours": {"Ca1": "9 O (8 at 2.40 to 2.60 and 1 at 3.01 Å) [1 more O at 3.12 Å]", "Ca2": "12 O (8 at 2.38 to 2.74 and 4 at 3.10 to 3.13 Å) [distorted CaO₁₂ cuboctahedron]", "Ca3": "10 O (4 at 2.38 to 2.43 and 6 at 2.74 to 3.09 Å) [2 more O at 3.25 Å]", "Ac": "10 O at 2.51 to 2.97 Å [2 more O at 3.22 Å]", "Ti1 and Ti2": "6 O at 1.93 to 2.04 Å [TiO₆ octahedron, angles 87 to 94°]", "O1 and O2": "2 Ti at 1.93 Å (154 to 157° apart) and 4 Ca (2 at 2.38 to 2.55 and 2 at 3.01 to 3.13 Å)", "O3": "2 Ti at 2.04 Å (158° apart), 1 Ca at 2.38 Å and 2 Ac at 2.70 and 2.85 Å", "O4": "2 Ti at 2.03 Å (163° apart), 2 Ca at 2.43 and 3.09 Å and 2 Ac at 2.52 and 2.97 Å", "O5 and O8": "2 Ti at 1.96 to 1.98 Å (159 to 161° apart), 2 Ca at 2.45 to 2.74 Å and 1 Ac at 2.51 to 2.71 Å", "O6": "2 Ti at 1.97 and 1.98 Å (159° apart) and 3 Ca (1 at 2.42, 1 at 2.59 and 1 at 2.77 Å)", "O7": "2 Ti at 1.98 and 1.99 Å (152° apart), 2 Ca at 2.39 and 2.74 Å and 1 Ac at 2.70 Å"}, "shortest_distances_of_other_pairs_Å": {"Ca–Ti": 3.17, "Ac–Ti": 3.31, "Ti–Ti": 3.77, "Ca–Ac": 3.79, "Ca–Ca": 3.81}, "lowest_mixture_of_other_formulas": [{"formula": "CaTiO3", "space_group": "Pnma", "share_of_atoms": 0.75, "formation_energy_eV_per_atom": -3.455, "structure_is_from": "the Materials Project"}, {"formula": "AcTiO3", "space_group": "Pnma", "share_of_atoms": 0.25, "formation_energy_eV_per_atom": -3.566, "structure_is_from": "OQMD"}], "energy_above_that_mixture_meV_per_atom": 5}, "notes_on_the_results": {"notes": ["Through its 9 O, Ca1 shares faces with 3 Ca and 2 Ti, edges with 1 Ca, 2 Ac and 6 Ti, and corners with 6 Ca. Through its 12 O, Ca2 shares faces with 5 Ca and 8 Ti, an edge with 1 Ca, and corners with 4 Ca and 6 Ac. Through its 10 O, Ca3 shares faces with 2 Ca, 2 Ac and 4 Ti, edges with 2 Ac and 4 Ti, and corners with 8 Ca. Through its 10 O, Ac shares faces with 2 Ca and 4 Ti, edges with 4 Ca and 4 Ti, and corners with 6 Ca and 4 Ac. Through its 6 O, Ti1 shares faces with 3 Ca and 1 Ac, edges with 3 Ca and 1 Ac, and corners with 6 Ti (Ti–O–Ti 152 to 163°). Through its 6 O, Ti2 shares faces with 4 Ca and 1 Ac, edges with 2 Ca and 1 Ac, and corners with 6 Ti (Ti–O–Ti 152 to 161°).", "The relaxed crystal is itself among the listed phases, one built by analogy with a form of Ca₃YTi₄O₁₂.", "The magnetic order is undecided, since the lowest states are too close to rank with confidence.", "Occupations of the d shells' natural orbitals, out of 1 for each spin, with U = 1.4 eV on Ti: Ti1, majority 0.30, 0.28, 0.27, 0.24, 0.19 and minority 0.27 × 2, 0.15 × 2, 0.14; Ti2, majority 0.32, 0.28 × 2, 0.21, 0.20 and minority 0.27 × 2, 0.15 × 2, 0.14.", "The electrons with a U may settle in several states, and this is the lowest that a search found in this cell.", "Its Fermi level lies about 0.7 eV above a gap of about 2.7 eV, with 1 electron between them for every 20 atoms.", "The crystal comes out as a metal with its U, which suits insulators: a U favours moments, and an order of charges or orbitals that would open a gap can be missed."]}, "run_times": {"relaxation_and_ground_state": ["The learned potential PET-MAD, first guess at the structure, which DFT may not use (20 atoms): 9 s on 4 vCPUs (AMD EPYC).", "r²SCAN+U single point, 5 runs (20 atoms): from 19 s (24 k-points, spin-polarised, light settings) to 93 s (36 k-points, spin-polarised) on 4 vCPUs, summing to 4.6 min.", "r²SCAN+U single point, 39 runs (spin-polarised): from 32 s (20 atoms, 108 k-points, light settings) to 7.5 min (40 atoms, 72 k-points, light settings) on 16 vCPUs, summing to 94 min.", "r²SCAN+U search for the lowest filling of the orbitals, 2 runs (20 atoms, 12 k-points, spin-polarised, light settings): 2.0 to 3.2 min each on 4 vCPUs.", "r²SCAN+U relaxation (20 atoms, 180 k-points, spin-polarised, 7 steps): 10 min on 16 vCPUs (Intel Xeon).", "r²SCAN+U single point with band energies, 2 runs (20 atoms, 400 k-points, spin-polarised): 3.4 min (bands at 280 k-points) and 3.5 min (bands at 35 k-points) on 16 vCPUs.", "r²SCAN+U single point with density of states (20 atoms, 90 k-points, 720-point k-mesh for the density of states, spin-polarised): 2.8 min on 16 vCPUs (Intel Xeon).", "r²SCAN+U+SOC single point with density of states (20 atoms, 90 k-points, 720-point k-mesh for the density of states): 16 min on 32 vCPUs (Intel Xeon).", "Together these used 40 vCPU-hours."]}}